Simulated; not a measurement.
{"formula": "SrAgTeF", "space_group": "P4/nmm", "property": "surface energy and band edges", "of": {"face": "(1 0 2)", "termination": "AgF, with Te at 0.33 Å beneath it as cut"}, "method": {"name": "r²SCAN on a slab, with HSE06 for the band edges that are marked so", "program": "dft", "known_error": "In our tests on ten faces, ionisation energies were on average 0.4 eV off in HSE06 and 0.8 in r²SCAN, and up to 1.1 and 1.7 too low (MgO), and seven faces' affinities 0.3 and 0.4 eV off on average, and up to 0.9 and 1.2; the surface energy is untested."}, "notes": ["The band edges are the crystal's own, and leave out the face's states in the gap.", "The cut breaks 7.1 Sr–Te (3.47 Å), 3.5 Ag–Te (2.90 Å) and 3.5 Sr–F (2.53 Å) bonds per nm², besides 3.5 Ag–Ag (3.06 Å) contacts, for the two new faces together.", "The slab is bare and stoichiometric. A learned potential (PET-OMat) chose its cut and starting positions, from which r²SCAN relaxed it, with its middle held. A reconstruction may have been missed.", "The remaining notes are on the crystal's structure and ground state.", "r²SCAN puts Cu's and Ag's filled d levels too high, so such a compound's gap is typically 0.6 to 1.1 eV too narrow, and can close.", "With spin–orbit coupling a gap in r²SCAN is usually too narrow, so it needn't be nearer the real one than the gap without."], "values": {"surface_energy_J_per_m2": 0.4, "ionisation_energy_eV": 4.37, "electron_affinity_eV": 2.51, "ionisation_energy_hse06_eV": 4.63, "electron_affinity_hse06_eV": 2.41, "gap_at_face_eV": 1.38, "filled_surface_states_above_valence_top_eV": 0.48, "tensile_surface_stress_averaged_over_directions_N_per_m": 0.4, "outer_atoms_move_out_from_slab_middle_A": {"Ag": -0.56, "F": -0.17}}, "structure": {"origin_choice": 2, "cell": {"a": 4.333, "c": 9.697}, "sites": [["Ag", "2a", 0.75, 0.25, 0], ["Sr", "2c", 0.25, 0.25, 0.3657], ["Te", "2c", 0.25, 0.25, 0.8013], ["F", "2b", 0.75, 0.25, 0.5]], "relaxed_in": "r²SCAN", "starting_structure": "a calculated one from the Materials Project", "slab": {"atoms": 48, "thickness_A": 19.4, "surface_cell": {"a": 4.33, "b": 13.0, "gamma": 90.0}}}, "ground_state": {"method": "r²SCAN", "program": "dft", "energy_above_hull_meV_per_atom": 0, "magnetic_order": "none"}, "notes_on_the_results": {"notes": ["The values leave out spin–orbit coupling, which takes the crystal's gap from 1.86 to 1.65 eV, and can move both band edges."]}, "run_times": {"this_property": ["The learned potential PET-OMat, first guess at the structure, which DFT may not use (8 atoms): 10 s on 4 vCPUs (AMD EPYC).", "The learned potential PET-OMat, screening and relaxations of candidate slabs, 3 runs (at most 128 atoms): from 30 s (1 face) to 5.3 min (12 faces) on 16 vCPUs (AMD EPYC), summing to 6.6 min.", "r²SCAN relaxation in a fixed cell, 8 runs (8 k-points, cell with vacuum): from 17 s (24 atoms, 6 steps) to 47 s (48 atoms, 6 steps) on 16 vCPUs (AMD EPYC), summing to 3.7 min.", "r²SCAN single point, 5 runs (cell with vacuum): from 20 s (40 atoms, 15 k-points) to 28 s (48 atoms, 10 k-points) on 16 vCPUs (AMD EPYC), summing to 2.0 min.", "r²SCAN single point, 10 runs: from 8 s (8 atoms, 80 k-points) to 46 s (24 atoms, 10 k-points, cell with vacuum) on 4 vCPUs (AMD EPYC), summing to 4.2 min.", "r²SCAN single point with band energies, 4 runs (bands at 21 k-points, cell with vacuum): from 50 s (40 atoms, 10 k-points) to 64 s (48 atoms, 10 k-points) on 16 vCPUs (AMD EPYC), summing to 3.7 min.", "r²SCAN single point with band energies, 2 runs (8 atoms, bands at 1 k-point): 9 s (75 k-points) and 10 s (64 k-points) on 4 vCPUs (AMD EPYC).", "HSE06 single point, 5 runs: from 15 s (8 atoms, 64 k-points) to 56 s (24 atoms, 6 k-points, cell with vacuum) on 16 vCPUs (AMD EPYC), summing to 3.4 min.", "Together these used 5.5 vCPU-hours.", "These runs were for 4 cuts of its faces together."]}}